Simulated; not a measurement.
{"material": "amorphous Sb₅₃Te₂₆Se₂₁", "nominal_atomic_percent": {"Sb": 53.0, "Se": 21.0, "Te": 26.0}, "how_its_cells_were_made": "A learned potential (a NEP) cooled 6 melts of about 100 atoms (starting temperature 1200 K) at 0.7 to 6.3 K/ps, under 0.3 GPa, and another, PET-MAD, annealed them. VASP, in r²SCAN+rVV10 without spin, then relaxed each glass's atoms and volume at 0 K. The melts were cooled under a load, which was chosen to bring six trial glasses near their measured densities. So fast a quench leaves more disorder than a real glass has, and the composition may really crystallise or unmix.", "cell": "Number 4 of 6. One cell's values scatter about the glass's.", "atoms_in_the_cell": {"Sb": 54, "Se": 21, "Te": 26}, "structure": {"method": "A learned potential's quench, last relaxed in r²SCAN+rVV10 by our DFT code.", "cubic_cell_side_angstrom": 14.921, "positions_angstrom": {"Sb": [[12.93, 5.38, 11.24], [4.98, 11.14, 10.3], [2.33, 5.67, 13.08], [1.08, 9.13, 2.74], [11.14, 7.7, 10.99], [9.66, 6.79, 8.74], [10.66, 6.55, 6.01], [8.07, 7.87, 5.33], [10.0, 7.12, 14.22], [9.29, 0.33, 4.32], [6.78, 0.89, 13.14], [4.48, 10.29, 14.21], [6.8, 11.08, 12.57], [5.43, 7.57, 14.38], [9.57, 11.75, 1.52], [4.09, 1.33, 0.69], [13.13, 13.57, 13.86], [7.13, 5.6, 9.36], [10.71, 10.73, 12.15], [0.84, 4.96, 8.71], [3.26, 9.92, 6.36], [12.12, 5.16, 14.04], [14.63, 2.71, 12.09], [13.44, 14.91, 2.94], [8.48, 13.74, 10.44], [12.72, 12.45, 8.92], [14.01, 7.19, 0.03], [5.01, 1.08, 6.39], [5.18, 10.51, 2.83], [9.91, 2.96, 12.15], [13.48, 12.38, 1.55], [0.89, 14.17, 6.3], [14.71, 4.43, 4.5], [7.21, 4.38, 0.8], [13.5, 11.1, 11.37], [2.71, 1.04, 9.55], [8.48, 9.33, 7.8], [2.98, 4.77, 1.96], [7.59, 14.18, 7.69], [6.49, 0.73, 2.3], [6.33, 8.5, 9.67], [0.89, 1.52, 14.5], [3.88, 13.72, 14.05], [1.4, 12.7, 1.21], [3.27, 4.7, 7.08], [14.47, 10.62, 5.71], [11.4, 3.89, 1.93], [11.21, 1.15, 7.75], [9.05, 4.17, 5.35], [10.18, 13.64, 6.57], [13.46, 8.76, 9.64], [2.07, 7.67, 9.5], [7.09, 12.28, 4.27], [0.45, 1.72, 7.86]], "Se": [[1.13, 10.09, 0.33], [0.4, 7.35, 12.61], [4.13, 7.88, 7.89], [9.77, 11.54, 9.76], [4.73, 8.64, 4.63], [11.17, 3.9, 10.03], [1.08, 8.48, 6.31], [7.7, 1.94, 10.96], [7.66, 8.68, 12.05], [14.08, 5.61, 6.7], [3.89, 6.7, 11.18], [5.15, 2.85, 13.78], [4.89, 14.48, 11.77], [13.51, 9.51, 3.51], [10.49, 14.12, 2.29], [1.97, 3.74, 11.29], [3.83, 14.23, 7.9], [3.29, 7.21, 1.0], [1.33, 13.8, 13.4], [1.93, 5.9, 4.06], [13.42, 13.61, 5.37]], "Te": [[11.37, 2.42, 4.56], [1.96, 11.6, 3.99], [0.43, 4.27, 0.61], [12.1, 9.94, 7.43], [14.5, 0.45, 10.38], [12.97, 1.29, 14.85], [6.42, 11.67, 7.0], [8.88, 2.15, 0.51], [4.62, 14.25, 4.06], [6.6, 5.6, 6.57], [6.96, 12.87, 1.04], [8.3, 5.24, 12.61], [2.62, 2.44, 5.48], [4.69, 3.1, 8.96], [5.96, 3.54, 3.26], [12.8, 6.09, 3.21], [2.84, 10.47, 11.91], [12.06, 9.26, 14.79], [1.26, 0.51, 2.73], [0.69, 12.24, 8.4], [9.4, 5.96, 2.06], [10.34, 13.27, 13.58], [11.0, 0.11, 10.4], [7.08, 8.76, 1.49], [8.77, 2.64, 7.7], [9.52, 10.57, 4.14]]}}, "density": {"method": "The volume that VASP's r²SCAN+rVV10 gave after the learned potential's quench.", "known_error": "It was about 4% under the measured density in 32 chalcogenide glasses and films.", "g_per_cm3": 5.77}, "thermal_conductivity": {"method": "Calculated by the harmonic theory of Allen and Feldman, in r²SCAN+rVV10 without spin, by our plane-wave PAW DFT code. That relaxed the cell's atoms again at its volume, to 0.003 eV/Å, and found its force constants by perturbation theory, at 300 eV and Γ. They were interpolated to 4×4×4 wavevectors, with the long-ranged forces of the Born charges. A mode's diffusivity sums its couplings to the others by the heat flux, and we gave that sum's delta function a Gaussian's standard deviation of 0.28 meV, which is four spacings of the lower half of the modes. The modes have Bose–Einstein statistics, and the structure is frozen at every temperature. Anharmonicity, the long free paths of sound waves, any electrons' heat and a film's interfaces are left out.", "known_error": "It usually reads low, and it failed its check on changes. For about 35 chalcogenide glasses and films at room temperature, it gave a median of about 0.75 of the measured value, and 0.6 to 1.15 for eight in ten. Most bulk selenides read about 0.7, as did Ge₂Sb₂Te₅, the best-measured film, while one laboratory's films and two Te-rich glasses mostly read high. It followed the changes among bulk Ge–Ga–Se glasses, but among like tellurides it did worse than assuming none. Other temperatures are unchecked, and many such glasses soften or crystallise below 600 K.", "at_300_k_w_per_m_k": 0.162, "along_x_y_and_z_at_300_k_w_per_m_k": [0.145, 0.169, 0.174], "by_temperature_w_per_m_k": {"100 K": 0.15, "150 K": 0.158, "200 K": 0.16, "250 K": 0.162, "300 K": 0.162, "400 K": 0.163, "500 K": 0.164, "600 K": 0.164}}, "dielectric_response": {"method": "Perturbation theory in r²SCAN+rVV10 by our DFT code, on one shifted k-point, with the ions' part from the harmonic modes at Γ. One soft mode can dominate that part in a cell.", "known_error": "These weren't checked against measurements, and defect levels in a quenched cell's gap can inflate them. In 99 chalcogenide cells the electronic constant was a median 6% above that of a method in VASP, and the static one 9%. In this cell, the program warned that the k-points may be too few for this response.", "electronic_dielectric_constant": 20.5, "static_dielectric_constant": 51.3, "mean_born_charges_e": {"Sb": 2.29, "Se": -2.61, "Te": -2.65}}, "notes_on_the_results": {"remarks": ["3 of the 6 melts showed Bragg peaks at first, and ended amorphous only when cooled again, faster."]}, "run_times": ["r²SCAN+rVV10 relaxation, perturbation theory with a field and Allen–Feldman sums in our DFT code (101 atoms): 3,054 s on 16 vCPUs (AMD EPYC)."]}